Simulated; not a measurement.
{"formula": "Sc2RuAl", "space_group": "P4/mmm", "property": "Mössbauer parameters", "of": {"nucleus": "99Ru"}, "method": {"name": "r²SCAN", "program": "dft", "known_error": "In our tests its isomer shifts missed 11 measured ones by 0.06 mm/s on average, of a range of 1.9."}, "notes": ["The parameters are for atoms at rest. Velocities are for the γ ray of 89.4 keV. The coupling is eQVzz, for the excited level's tabulated quadrupole moment Q of +231 mb (Stone, IAEA, INDC(NDS)-0833, 2021).", "The isomer shift is against Ru metal, from the density at the nucleus by a straight line that is fitted to the measured shifts of 11 sites. Four of those are complex ions, which we calculated in salts of our own choice. We haven't compared this nucleus's calculated couplings with measured ones."], "caution": "Some of these results are doubtful; see the notes after them.", "structure": {"cell": {"a": 4.564, "c": 3.388}, "sites": [["Sc", "2e", 0, 0.5, 0.5], ["Ru", "1a", 0, 0, 0], ["Al", "1c", 0.5, 0.5, 0]], "relaxed_in": "r²SCAN", "starting_structure": "a calculated one from the Open Quantum Materials Database"}, "values": {"sites": {"Ru": {"isomer_shift_mm_per_s": -0.08, "quadrupole_coupling_mm_per_s": -0.09, "Vzz_1e21_V_per_m2": -1.13, "asymmetry": 0, "Vzz_axis": "along c"}}}, "ground_state": {"method": "r²SCAN", "program": "dft", "energy_above_hull_meV_per_atom": 60, "magnetic_order": "none"}, "notes_on_the_results": {"notes": ["At Ru, a coarser mesh of k-points changes the quadrupole coupling by 0.01 mm/s.", "By Löwdin's projections, Ru's d orbitals hold 7.51 electrons, and dxy + dx²−y² − (dxz + dyz)/2 − dz² is −0.02, with z along the axis of Vzz. These counts move charge from anions to cations, so they compare only between sites with like neighbours, and to about 0.03 electron. A positive imbalance makes Vzz more positive, but uneven p orbitals, which aren't counted, often outweigh it.", "The remaining notes are on the crystal's structure and ground state.", "The crystal lies 60 meV per atom above another structure of this formula, one built by analogy with a form of Sc₂RuIn, in space group P4/mmm too but with its atoms arranged differently."]}, "run_times": {"this_property": ["r²SCAN single point with electric field gradients (4 atoms, 14,196 k-points): 18 s on 16 vCPUs (Intel Xeon).", "r²SCAN single point with electric field gradients (4 atoms, 5,408 k-points): 32 s on 4 vCPUs (Intel Xeon).", "r²SCAN single point (4 atoms, 3,146 k-points): 10 s on 4 vCPUs (AMD EPYC).", "Together these used 7.6 vCPU-minutes."]}}